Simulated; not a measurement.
{"formula": "YPdGa5", "space_group": "P4/mmm", "property": "optical response and colour of a metal", "method": {"name": "r²SCAN", "program": "dft", "known_error": "In our tests on 21 metals, its reflectance near 633 nm missed the measured one by 4 percentage points in the median, but by 19 to 28 in copper, TiN and AuAl₂, and in an earlier test by 38 in VN."}, "notes": ["The spectrum is that of independent particles, without local fields or spin–orbit coupling. The free electrons' damping isn't calculated, but taken as 0.1 eV. The transitions between bands are smeared by 0.1 eV, and their lifetimes, which would smooth peaks and dips, are left out.", "A reflectance is a flat surface's at normal incidence, and the colour is that of its mirror reflection in daylight. They and ε are means over polarisations. The film is free-standing and has that mean ε, and the sunlight is AM1.5G. The sphere is far smaller than the wavelength, and a value for a range is a mean over photon energy. The dip is the lowest clear local minimum from 390 to 750 nm, and its place is only rough.", "The lowest plasmon is taken as the first energy at which ε₁ rises through zero with an ε₂ under 2, or under 5 if that zero is sharp. The strongest peak of energy loss can lie far higher. Over 8 eV ε₁ often grazes zero, so the plasmon can be many eV wide, and another zero could have counted. Its energy hasn't been tested against measurement."], "values": {"unscreened_plasma_energy_of_free_electrons_eV": 6.15, "least_unscreened_plasma_energy_over_polarisations_eV": 4.42, "polarisation_of_plasmon_and_onset": "across c", "lowest_plasmon_eV": 14.09, "interband_onset_eV": null, "reflectance_percent": {"450 nm": 63, "550 nm": 64, "633 nm": 61, "650 nm": 60}, "permittivity_at_633_nm": {"ε1": -0.61, "ε2": 28}, "dip_in_reflectance": {"wavelength_nm": 670, "reflectance_percent": 60}, "interband_ε2": {"0.5 eV": 47, "0.75 eV": 34, "1 eV": 27, "1.25 eV": 26, "1.5 eV": 25, "2 eV": 28, "3 eV": 16, "5 eV": 7.2}, "plasmonic_quality_−ε1/ε2_at_633_nm": 0.02, "colour_CIELAB": {"L*": 84, "a*": -3, "b*": 1, "C*": 3}, "sunlight_absorbed_by_an_opaque_piece_percent": 33, "daylight_through_a_10_nm_film_percent": 15, "width_of_hyperbolic_range_eV": 0.0, "absorption_of_a_small_sphere_in_water_um2_per_um3": {"400 to 700 nm": 13, "700 to 1350 nm": 4.6}, "mean_interband_ε2_from_800_to_2500_nm": 30}, "structure": {"cell": {"a": 4.351, "c": 6.793}, "sites": [["Y", "1a", 0, 0, 0], ["Pd", "1b", 0, 0, 0.5], ["Ga", "1c", 0.5, 0.5, 0], ["Ga", "4i", 0, 0.5, 0.2982]], "relaxed_in": "r²SCAN", "starting_structure": "a calculated one from the Alexandria database"}, "ground_state": {"method": "r²SCAN", "program": "dft", "energy_above_hull_meV_per_atom": 25, "magnetic_order": "none"}, "notes_on_the_results": {"notes": ["The free electrons' plasma energy is 6.15 eV (6.9 across c and 4.4 along c). The plasmon is given for light polarised across c, where the crystal conducts best. With the transitions between bands, the lowest plasmon lies at 14.09 eV, where that polarisation's ε₁ rises through zero and ε₂, with the free electrons' part, is 0.41.", "For light polarised across c, the ε₂ of the transitions between bands is already over 1 at 0.3 eV, the lowest energy that is looked at, so no onset is given. A clear window, in which it stays under 1 just above the plasmon, is looked for only where the plasmon lies under 5 eV.", "At 633 nm, by axis, ε is −5.9 + 24i across c and 10 + 37i along c.", "The absorption of a small sphere of it in water has no strong, clear peak between 0.5 and 5 eV, but rises to 75 μm² per μm³ by 5 eV. The sphere's plasmon needs ε₁ near −3.5 and a small ε₂.", "From 1.04 eV to 2.14 eV, ε₁ is negative for one polarisation and positive for another. But to count as hyperbolic it has to be larger in size than ε₂ in both, and no such range is 0.05 eV wide. Within that stretch it comes nearest at 1.74 eV, where ε is −6.4 + 23i across c and 8.4 + 31i along c."]}, "run_times": {"this_property": ["r²SCAN single point with independent-particle optics (7 atoms, 490 k-points, 48 empty bands): 11 min on 4 vCPUs (AMD EPYC)."]}}